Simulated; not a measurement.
{"formula": "Mo3Te2Se4", "space_group": "P3m1", "property": "spin–orbit splittings at the band edges", "method": {"name": "r²SCAN with spin–orbit coupling", "program": "dft", "known_error": "In our tests on 11 semiconductors with no atom heavier than tellurium, r²SCAN's split-off energies were typically 5% under the measured ones (in Carrier and Wei, arXiv:cond-mat/0403409), while its gaps are usually too narrow, and its spin splittings have had only one test against measurement (Sakano et al., arXiv:1205.3005)."}, "notes": ["The bands, and so the gap, were made self-consistent with spin–orbit coupling, with no atom moved.", "The remaining notes are on the crystal's structure and ground state.", "Without spin–orbit coupling, a narrow gap in r²SCAN+rVV10 of a compound of Sb, Te, Hg or Tl can be too wide as well as too narrow."], "structure": {"cell": {"a": 3.378, "c": 20.849}, "sites": [["Mo", "1a", 0, 0, 0], ["Mo", "1a", 0, 0, 0.3601], ["Mo", "1b", "1/3", "2/3", 0.6709], ["Te", "1b", "1/3", "2/3", 0.0891], ["Te", "1b", "1/3", "2/3", 0.9109], ["Se", "1a", 0, 0, 0.5925], ["Se", "1a", 0, 0, 0.7493], ["Se", "1b", "1/3", "2/3", 0.2817], ["Se", "1b", "1/3", "2/3", 0.4384]], "relaxed_in": "r²SCAN+rVV10", "starting_structure": "a calculated one from the Alexandria database"}, "values": {"r²SCAN_gap_without_the_coupling_eV": 0.6, "r²SCAN_gap_with_the_coupling_eV": 0.53, "valence_top_at": "H", "conduction_bottom_at": "H", "valence_spin_splitting_meV": 200, "conduction_spin_splitting_meV": 11}, "ground_state": {"method": "r²SCAN+rVV10", "program": "dft", "energy_above_hull_meV_per_atom": 37, "magnetic_order": "none"}, "notes_on_the_results": {"notes": ["Without the coupling, neither edge is a threefold level that lies clear of the other bands, so no split-off energy is given.", "Spins at the valence edge: the band's two branches lie 204 meV apart, with their spins along [0 0 1]. The edge is a valley away from the k-points at which time reversal makes them meet, so it has no linear coefficient. Of such points the band comes nearest to the edge at L, 60 meV lower, near which its branches part by 2αk, with α of 0.82 eV Å along [0 1 0] and next to nothing across it.", "Spins at the conduction edge: the band's two branches lie 11 meV apart, with their spins along [0 0 1]. The edge is a valley away from the k-points at which time reversal makes them meet, so it has no linear coefficient."]}, "run_times": {"this_property": ["r²SCAN single point, 2 runs (9 atoms): 11 s (98 k-points) and 15 s (242 k-points) on 4 vCPUs (AMD EPYC).", "r²SCAN single point with band energies, 2 runs (9 atoms, 144 k-points): 23 s (bands at 49 k-points) and 31 s (bands at 102 k-points) on 4 vCPUs (AMD EPYC).", "r²SCAN+SOC single point with band energies (9 atoms, 144 k-points, with a search for the band edges over many further k-points): 38 s on 16 vCPUs (AMD EPYC).", "Together these used 15 vCPU-minutes."]}}